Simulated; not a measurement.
{"formula": "Tl3CdBr6", "space_group": "P2_1/c", "property": "electric field gradients and quadrupole couplings", "method": {"name": "r²SCAN+rVV10", "program": "dft", "known_error": "In our tests on 74 crystals, 83 quadrupole couplings of various elements lay typically 10% from the measured ones, and within 25% four times in five, though small ones can be far off."}, "notes": ["The gradients are for atoms at rest. Vzz is the tensor's principal value of largest size. A coupling is the size of eQVzz/h, for the isotope's tabulated quadrupole moment Q (Stone, IAEA, INDC(NDS)-0833, 2021). A site's number counts its element's sites in the structure's order.", "Spin–orbit coupling is left out, which can move the gradients at and beside Tl. In our tests it moved some heavy elements' by next to nothing, and Bi's in Bi₂Se₃ by over half.", "We haven't compared a gradient at Tl1 and Tl2 with measurement, so the known error doesn't cover it."], "caution": "Some of these results are doubtful; see the notes after them.", "values": {"sites": {"Tl1": {"Vzz_1e21_V_per_m2": 4.14, "asymmetry": 0.81}, "Tl2": {"Vzz_1e21_V_per_m2": -4.08, "asymmetry": 0.27}, "Cd": {"Vzz_1e21_V_per_m2": 1.45, "asymmetry": 0.56}, "Br1": {"Vzz_1e21_V_per_m2": 23.1, "asymmetry": 0.17, "Vzz_axis": "at 27° to its shortest bond (to Cd)", "isotope": "79Br", "quadrupole_coupling_size_MHz": 172, "highest_NQR_line_MHz": 86.5}, "Br2": {"Vzz_1e21_V_per_m2": 25.2, "asymmetry": 0.05, "Vzz_axis": "at 14° to its shortest bond (to Cd)", "isotope": "79Br", "quadrupole_coupling_size_MHz": 188, "highest_NQR_line_MHz": 94.2}, "Br3": {"Vzz_1e21_V_per_m2": 24.2, "asymmetry": 0.42, "Vzz_axis": "at 16° to its shortest bond (to Cd)", "isotope": "79Br", "quadrupole_coupling_size_MHz": 181, "highest_NQR_line_MHz": 93.0}}}, "structure": {"cell": {"a": 7.173, "b": 8.124, "c": 13.021, "beta": 123.07}, "sites": [["Tl", "2a", 0, 0, 0], ["Tl", "4e", 0.2039, 0.0998, 0.7509], ["Cd", "2d", 0.5, 0, 0.5], ["Br", "4e", 0.1301, 0.1746, 0.4535], ["Br", "4e", 0.2893, 0.6969, 0.4518], ["Br", "4e", 0.3671, 0.0174, 0.259]], "relaxed_in": "r²SCAN+rVV10", "starting_structure": "a calculated one from the Alexandria database"}, "ground_state": {"method": "r²SCAN+rVV10", "program": "dft", "energy_above_hull_meV_per_atom": 59, "magnetic_order": "none"}, "notes_on_the_results": {"notes": ["By Löwdin's projections, Br1's p orbital along the axis of Vzz holds 1.70 electrons, and the two across it 1.86 each on average; Br2's p orbital along the axis of Vzz holds 1.69 electrons, and the two across it 1.86 each on average; Br3's p orbital along the axis of Vzz holds 1.70 electrons, and the two across it 1.86 each on average. These counts move charge from anions to cations, so they compare only between sites with like neighbours, and to about 0.03 electron. In our tests an imbalance of under 0.2 electron followed the gradient poorly.", "At Tl1, Tl2 and Cd, a coarser mesh of k-points may change the gradient by up to a quarter, or by 0.04 × 10²¹ V/m² where it is small.", "Where the asymmetry is near 1, Vzz's sign and axis say little.", "The remaining notes are on the crystal's structure and ground state.", "In our runs, under 1% of the halogen-rich crystals that began from a measured structure were metals without moments. So the real crystal may distort, split its valences or take moments, and have a gap, though HSE06 seldom opened one in such a metal's own structure."]}, "run_times": {"this_property": ["r²SCAN+rVV10 single point with electric field gradients, 2 runs (20 atoms): 27 s (140 k-points) and 70 s (288 k-points) on 16 vCPUs (Intel Xeon).", "r²SCAN+rVV10 single point (20 atoms, 140 k-points): 2.1 min on 16 vCPUs (Intel Xeon).", "Together these used 60 vCPU-minutes."]}}